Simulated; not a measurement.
{"formula": "K6AuCl5", "space_group": "C2/m", "property": "relaxed structure and formation energy", "method": {"name": "r²SCAN+rVV10", "program": "our DFT code"}, "notes": ["A learned potential took the relaxation's first steps, and DFT finished it. No distortion of lower symmetry was looked for, except any that an order of spins or orbitals brings, so the crystal may be unstable against one.", "The values with spin–orbit coupling rest on a further run, with no atom moved. All the others leave it out. In our tests on six compounds, our DFT code and VASP differed by 0.01 eV per atom on average in the coupling's effect on the formation energy.", "The hull is built from a list of measured and predicted phases of these elements, in the same method. Most of those were relaxed by a learned potential and then loosely by DFT, which in a few left the potential's cell as it was.", "In our tests the cohesive energies of 22 transition metals missed by 0.4 eV per atom on average, and a compound carries its elements' errors in proportion.", "A label such as K1 counts that element's sites, in the structure's order.", "The formation energy is relative to bcc K, fcc Au and Cl₂ molecules.", "Our list of phases has no other structure of this formula, so none was compared.", "In our tests on compounds of Rh, Ir, Pd, Pt or Au with oxygen or a halogen, the gap in r²SCAN+rVV10 was typically 30 to 50% narrower than HSE06's, which may itself be too wide.", "With spin–orbit coupling a gap in r²SCAN+rVV10 is usually too narrow, so it needn't be nearer the real one than the gap without."], "structure": {"cell": {"a": 7.711, "b": 13.349, "c": 7.708, "beta": 109.51}, "sites": [["K", "4i", 0.2579, 0, 0.7447], ["K", "8j", 0.2434, 0.3284, 0.7453], ["Au", "2a", 0, 0, 0], ["Cl", "2d", 0, 0.5, 0.5], ["Cl", "4g", 0, 0.3331, 0], ["Cl", "4h", 0, 0.1643, 0.5]], "relaxed_in": "r²SCAN+rVV10", "before_relaxation": {"source": "a calculated one from the Alexandria database", "space_group": "C2/m", "cell": {"a": 7.907, "b": 13.698, "c": 7.905, "beta": 109.49}, "sites": [["K", "4i", 0.2592, 0, 0.743], ["K", "8j", 0.2424, 0.3274, 0.7453], ["Au", "2a", 0, 0, 0], ["Cl", "2d", 0, 0.5, 0.5], ["Cl", "4g", 0, 0.3331, 0], ["Cl", "4h", 0, 0.1651, 0.5]]}}, "values": {"formation_energy_eV_per_atom": -1.922, "energy_above_hull_meV_per_atom": 30, "cohesive_energy_eV_per_atom": 3.25, "band_gap_eV": 4.46, "gap_is_direct": false, "least_direct_gap_eV": 4.49, "density_g_per_cm3": 2.7, "volume_Å3_per_atom": 31.16, "magnetic_order": "none", "formation_energy_with_spin_orbit_eV_per_atom": -1.91, "band_gap_with_spin_orbit_eV": 4.3, "least_direct_gap_with_spin_orbit_eV": 4.32, "dimensions_of_bonding": 3, "is_polar": false, "nearest_neighbours_Å": {"K–Cl": 3.06, "K–Au": 3.23}, "neighbours": {"K1": "5 Cl (1 at 3.06, 2 at 3.13 and 2 at 3.14 Å) and 1 Au at 3.23 Å", "K2": "5 Cl at 3.09 to 3.16 Å and 1 Au at 3.23 Å", "Au": "6 K at 3.23 Å [octahedron]", "Cl1": "6 K (2 at 3.06 and 4 at 3.16 Å)", "Cl2": "6 K (2 at 3.13 and 4 at 3.14 Å)", "Cl3": "6 K (2 at 3.09, 2 at 3.13 and 2 at 3.16 Å)"}, "lowest_mixture_of_other_formulas": [{"formula": "KCl", "space_group": "Fm-3m", "share_of_atoms": 0.833, "formation_energy_eV_per_atom": -2.288, "structure_is_from": "the Materials Project"}, {"formula": "K3Au2", "space_group": "C2/c", "share_of_atoms": 0.083, "formation_energy_eV_per_atom": -0.233, "structure_is_from": "our own calculations"}, {"formula": "K2Au3", "space_group": "Immm", "share_of_atoms": 0.083, "formation_energy_eV_per_atom": -0.31, "structure_is_from": "the Materials Project"}], "energy_above_that_mixture_meV_per_atom": 30}, "notes_on_the_results": {"notes": ["The relaxed crystal is itself among the listed phases, one from Alexandria.", "No moments survive from a start with parallel spins.", "The band gap is indirect, from a point near k = (0.52, 0, 0.15) to the zone-boundary point k = (0, 0, 0.5). The least direct gap lies at the zone-boundary point k = (0, 0, 0.5). Here k is in the reciprocal axes of the conventional cell."], "on_the_method": {"known_error": "On compounds with a large volume per atom in our tests, it missed measured formation enthalpies by 0.06 eV per atom and volumes by 1.7% on average. Its competing phases and elements may have used any of our builds. Put on one zero, their energies agreed within 0.13 meV per atom in nine of ten, but about one magnetic run in fifty ended in another state."}}, "run_times": {"relaxation_and_ground_state": ["The learned potential PET-MAD, first guess at the structure, which DFT may not use (12 atoms): 10 s on 4 vCPUs (AMD EPYC).", "Our DFT code, r²SCAN+rVV10 single point, 2 runs (12 atoms, 3×3×3 k-mesh): 8 s and 24 s (spin-polarised) on 4 vCPUs (Intel Xeon).", "Our DFT code, r²SCAN+rVV10 single point (12 atoms, 96 k-points): 18 s on 16 vCPUs (Intel Xeon).", "Our DFT code, r²SCAN+rVV10 relaxation (12 atoms, 3×3×3 k-mesh, 4 steps): 12 s on 16 vCPUs (Intel Xeon).", "Our DFT code, r²SCAN+rVV10 single point with band energies, 2 runs (12 atoms, 3×3×3 k-mesh): 12 s (bands at 50 k-points) and 16 s (bands at 81 k-points) on 16 vCPUs (Intel Xeon).", "Our DFT code, r²SCAN+rVV10+SOC single point with band energies, 2 runs (12 atoms, 3×3×3 k-mesh): 14 s (bands at 10 k-points) and 14 s (with a search for the band edges over many further k-points) on 16 vCPUs (Intel Xeon).", "Together these used 26 vCPU-minutes."]}}